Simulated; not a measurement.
{"formula": "CuMgTi(PO4)3", "space_group": "R3c", "property": "Bader charges", "method": {"name": "r²SCAN, with Bader's analysis of the density", "program": "our DFT code", "known_error": "In our tests on over 100 crystals, our DFT code's and VASP's mean charges of an element differed by 0.01 e in the median, and by about 0.3 e at most, in perchlorates, where our DFT code's match a calculation with all the electrons."}, "notes": ["Sites are numbered by element in the order of the structure's list, and are given only where an element's atoms differ by 0.05 e or more.", "A Bader charge is not an oxidation state: in a salt it's usually smaller, and in an alloy it also counts how the atoms share the space.", "Our own script averages the atoms' charges, and gives any maximum of the density on a bond between two like atoms of a non-metal or metalloid to those atoms.", "The remaining notes are on the crystal's structure and ground state.", "r²SCAN can choose the wrong magnetic order, or give one to a crystal that really has none."], "caution": "The crystal's structure or ground state is in some doubt; see the notes after the results.", "values": {"mean_charges_e": {"Cu": 1.62, "Mg": 1.8, "Ti": 2.44, "P": 3.9, "O": -1.46}, "charges_of_unlike_sites_e": {"O1": -1.44, "O2": -1.47, "O3": -1.42, "O4": -1.52}, "mean_basin_volumes_Å3": {"Cu": 7.5, "Mg": 5.1, "Ti": 6.8, "P": 2.8, "O": 15.2}}, "structure": {"cell": {"a": 8.506, "c": 20.33}, "sites": [["Cu", "6a", 0, 0, 0.0016], ["Mg", "6a", 0, 0, 0.1414], ["Ti", "6a", 0, 0, 0.2873], ["P", "18b", -0.0014, 0.2933, 0.3953], ["O", "18b", 0.003, 0.2004, 0.4578], ["O", "18b", 0.0175, 0.1816, 0.0687], ["O", "18b", 0.148, 0.4754, 0.0004], ["O", "18b", 0.1693, 0.4829, 0.3854]], "relaxed_in": "r²SCAN", "starting_structure": "a calculated one from the Materials Project"}, "ground_state": {"method": "r²SCAN", "program": "our DFT code", "energy_above_hull_meV_per_atom": 53, "magnetic_order": "antiferromagnetic"}, "notes_on_the_results": {"notes": ["The remaining notes are on the crystal's structure and ground state.", "Without a U, the gap in r²SCAN of a compound with moments on an open d shell can be several times too narrow."]}, "run_times": {"this_property": ["Our DFT code, r²SCAN single point with Bader charges (36 atoms, 98 k-points, spin-polarised): 2.3 min on 16 vCPUs (Intel Xeon)."]}}